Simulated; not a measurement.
{"formula": "Ta2VB4", "space_group": "Immm", "property": "magnetic ground state among collinear orders", "method": {"name": "r²SCAN", "program": "dft", "known_error": "On metals of V to Ni other than oxides and halides in our tests, it told rightly whether a magnet has a net moment or is an antiferromagnet in 82 of 96, made strong magnets' net moments 14% too large on average, and gave moments to 13 of 22 that have no magnetic order. Its competing phases and elements may have used any of our builds. Put on one zero, their energies agreed within 0.13 meV per atom in nine of ten, but about one magnetic run in fifty ended in another state."}, "notes": ["The moments are spins alone, and a site's is that within a sphere whose radius is about 0.4 of its atom's shortest bond.", "The values with spin–orbit coupling rest on a further run, with no atom moved and the spins started along c. All the others leave it out.", "The polarisation is averaged over about 0.1 eV."], "caution": "Some of these results are doubtful; see the notes after them.", "structure": {"cell": {"a": 3.081, "b": 3.226, "c": 13.823}, "sites": [["Ta", "4i", 0, 0, 0.1836], ["V", "2b", 0, 0.5, 0.5], ["B", "4i", 0, 0, 0.3708], ["B", "4j", 0.5, 0, 0.4383]], "relaxed_in": "r²SCAN", "starting_structure": "a calculated one from the Open Quantum Materials Database"}, "values": {"magnetic_order": "ferromagnetic", "kind_of_order_is_decided_in_this_method": false, "net_moment_μB_per_formula_unit": 0.06, "magnetisation_T": 0.01, "site_moments_μB": {"V": 0.07}, "spin_polarisation_at_fermi_level_percent": 2, "with_spin_orbit": {"net_spin_moment_μB_per_formula_unit": 0.07}, "without_it_on_the_same_k_points": {"net_spin_moment_μB_per_formula_unit": 0.08}, "list_of_orders": [{"order": "parallel spins", "energy_meV_per_magnetic_atom": 0}, {"order": "no moments", "energy_meV_per_magnetic_atom": 1.1}]}, "ground_state": {"method": "r²SCAN", "program": "dft", "energy_above_hull_meV_per_atom": 50}, "notes_on_the_results": {"notes": ["By their coarse meshes of k-points, the list's energies can be several meV off.", "The magnetic order is undecided, since the lowest states are too close to rank with confidence. The values are for one of them. DFT often gives a metal weak moments that the real one lacks, so this one's may not be real.", "This is the lowest state found from six collinear starts. The list's distances and energies, per V, are from rougher runs with fewer k-points, on the structure relaxed from parallel spins. With the two compared states relaxed and with the full k-points, the best other state lies 0.3 meV per V higher."]}}